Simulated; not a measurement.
{"formula": "CeOF", "space_group": "P4/nmm", "property": "electric field gradients and quadrupole couplings", "method": {"name": "r²SCAN+U (U = 1 eV on Ce)", "program": "dft", "known_error": "In our tests on 74 crystals, none a known magnet or with a U, 83 quadrupole couplings lay typically 10% from the measured ones, but small ones can be far off, and in four salts with nearly degenerate d orbitals Fe's Mössbauer splittings were mostly 1.6 to 3 times too large."}, "notes": ["The gradients are for atoms at rest. Vzz is the tensor's principal value of largest size. A coupling is the size of eQVzz/h, for the isotope's tabulated quadrupole moment Q (Stone, IAEA, INDC(NDS)-0833, 2021).", "Spin–orbit coupling is left out, which can move the gradients at and beside Ce. In our tests it moved some heavy elements' by next to nothing, and Bi's in Bi₂Se₃ by over half.", "The gradients are those of the magnetic state, whose order, uneven filling of the orbitals or slight distortion can give a site a gradient or an asymmetry that the structure's symmetry forbids. Where it makes a site's atoms differ, the largest is given. An NQR line leaves out the hyperfine field of that order, which would split it.", "The remaining notes are on the crystal's structure and ground state.", "In our tests on UO₂, CeO₂ and CeF₃, the gap in r²SCAN+U was about 1 to 3 eV too narrow (against the measured gaps in Chen and Kaltsoyannis, J. Phys. Chem. C 126, 11426, 2022; Lukens et al., Chemical Science, 2023; and Itoh et al., Journal of Luminescence, 2009).", "r²SCAN+U can choose the wrong magnetic order, or give one to a crystal that really has none."], "caution": "The crystal's structure or ground state is in some doubt; see the notes after the results.", "structure": {"origin_choice": 2, "cell": {"a": 4.034, "c": 5.77}, "sites": [["Ce", "2c", 0.25, 0.25, 0.215], ["O", "2a", 0.75, 0.25, 0], ["F", "2b", 0.75, 0.25, 0.5]], "relaxed_in": "r²SCAN+U (U = 1 eV on Ce)", "starting_structure": "a calculated one from the Materials Project"}, "values": {"sites": {"Ce": {"Vzz_1e21_V_per_m2": null}, "O": {"Vzz_1e21_V_per_m2": 0.24, "asymmetry": 0.18, "Vzz_axis": "at 90° to its shortest bond (to Ce)", "isotope": "17O", "quadrupole_coupling_size_MHz": 0.147, "highest_NQR_line_MHz": 0.044}, "F": {"Vzz_1e21_V_per_m2": 0.084, "asymmetry": 0.37}}}, "ground_state": {"method": "r²SCAN+U", "program": "dft", "energy_above_hull_meV_per_atom": 0, "magnetic_order": "ferromagnetic", "kind_of_order_is_decided_in_this_method": false}, "notes_on_the_results": {"notes": ["In 10²¹ V/m², Vzz comes out as +3.4 (asymmetry 0.04) at Ce. That isn't given as a value, since the f shell may be partly filled, and this calculation can't be relied on for which of its orbitals are filled.", "By Löwdin's projections, O's p orbital along the axis of Vzz holds 1.64 electrons, and the two across it 1.64 each on average. These counts move charge from anions to cations, so they compare only between sites with like neighbours, and to about 0.03 electron. In our tests an imbalance of under 0.2 electron followed the gradient poorly.", "The remaining notes are on the crystal's structure and ground state.", "The magnetic order is undecided, since the lowest states are too close to rank with confidence.", "An order of the f orbitals shifts atoms by up to 0.04 Å, which is averaged out in the structure that is given.", "The electrons with a U may settle in several states, and this is the lowest that a search found in this cell."]}, "run_times": {"this_property": ["r²SCAN+U single point with electric field gradients (6 atoms, 512 k-points, spin-polarised): 2.5 min on 4 vCPUs (Intel Xeon).", "r²SCAN+U single point (6 atoms, 512 k-points, spin-polarised): 3.5 min on 4 vCPUs (Intel Xeon).", "Together these used 24 vCPU-minutes."]}}